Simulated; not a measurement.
{"formula": "Fe7Co", "space_group": "Im-3m", "property": "surface energy and work function", "of": {"face": "(2 1 1)", "terminations": ["Fe3Co, with 4 Fe at 1.16 Å beneath it as cut", "4 Fe, with Fe3Co at 1.16 Å beneath it as cut"]}, "method": {"name": "r²SCAN on a slab", "program": "dft", "known_error": "In our r²SCAN tests on four faces of Fe and Ni, work functions were 0.25 to 1.0 eV too low, and Fe's mean surface energy matched measurement; other magnets' are untested."}, "notes": ["The slab was started in the crystal's magnetic order, and no other was tried at the face.", "The surface stress is rough: in our test on one face of a metal, it went from 0.8 to 1.9 N/m with the mesh and the thickness.", "The moments are sizes, for each element's outermost atoms, however deep those lie. Each is within a sphere whose radius is about 0.4 of its atom's shortest bond, so a change in that bond at the face changes the value by that alone.", "The cut breaks 60.4 Fe–Fe (2.47 to 2.85 Å) and 20.1 Fe–Co (2.47 to 2.85 Å) bonds per nm², for the two new faces together.", "The slab's two sides differ, so its energy and stress are their means, and any pair of numbers is in the order of the terminations.", "The slab is bare and stoichiometric. A learned potential (PET-OMat) chose its cut and starting positions, from which r²SCAN relaxed it, with its middle held. A reconstruction may have been missed, and no other thickness was tried.", "The remaining notes are on the crystal's structure and ground state.", "r²SCAN puts the magnetic metals Cr, Fe and Co too low in energy beside many of their compounds, so one that has been made can seem unstable, most of all where that element is among its competing phases.", "r²SCAN can give a metal moments that are too large, or that the real one lacks, and can choose the wrong order."], "caution": "Some of these results are doubtful; see the notes after them.", "values": {"mean_surface_energy_J_per_m2": 2.66, "work_function_eV": [4.14, 4.01], "mean_tensile_surface_stress_averaged_over_directions_N_per_m": 2.5, "outer_atoms_move_out_from_slab_middle_A": [{"Fe": -0.03, "Co": -0.14}, {"Fe": -0.04}], "moment_within_spheres_of_topmost_atoms_μB": [{"Fe": 3.05, "Co": 2.0}, {"Fe": 3.03, "Co": 1.94}], "their_moment_within_spheres_in_the_crystal_μB": [{"Fe": 2.79, "Co": 1.93}, {"Fe": 2.77, "Co": 1.93}]}, "structure": {"cell": {"a": 5.694}, "sites": [["Fe", "6b", 0, 0.5, 0.5], ["Fe", "8c", 0.25, 0.25, 0.25], ["Co", "2a", 0, 0, 0]], "relaxed_in": "r²SCAN", "starting_structure": "a calculated one from the Materials Project", "slab": {"atoms": 40, "thickness_A": 11.6, "surface_cell": {"a": 4.93, "b": 8.05, "gamma": 90.0}}}, "ground_state": {"method": "r²SCAN", "program": "dft", "energy_above_hull_meV_per_atom": 8, "magnetic_order": "ferromagnetic"}, "notes_on_the_results": {"notes": ["The crystal itself has a stress across the face that comes to 0.4 N/m, so the surface stress may be off by about as much."]}, "run_times": {"this_property": ["The learned potential PET-OMat, first guess at the structure, which DFT may not use (8 atoms): 8 s on 4 vCPUs (Intel Xeon).", "The learned potential PET-OMat, screening and relaxations of candidate slabs, 3 runs (at most 96 atoms): from 32 s (1 face) to 87 s (7 faces) on 16 vCPUs, summing to 2.8 min.", "r²SCAN relaxation in a fixed cell, 3 runs (spin-polarised, cell with vacuum): from 60 s (32 atoms, 49 k-points, 5 steps) to 3.9 min (40 atoms, 40 k-points, 5 steps) on 16 vCPUs (AMD EPYC), summing to 6.0 min.", "r²SCAN single point, 3 runs (spin-polarised, cell with vacuum): from 61 s (32 atoms, 100 k-points) to 3.7 min (40 atoms, 77 k-points) on 16 vCPUs, summing to 6.0 min.", "r²SCAN single point, 3 runs (8 atoms, spin-polarised): from 71 s (2,156 k-points) to 1.9 min (2,300 k-points) on 4 vCPUs (AMD EPYC), summing to 4.7 min.", "Together these used 4.3 vCPU-hours.", "These runs were for 3 cuts of its faces together."]}}